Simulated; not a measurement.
{"formula": "In3AlAs4", "space_group": "P-43m", "property": "a dopant's or impurity's charge states, levels and formation energy", "of": {"defect": "C on As's site"}, "series": ["Guests on As's site in In3AlAs4 (P-43m)", "C on As's site in different crystals"], "results": {"r²SCAN+rVV10": {"method": {"name": "r²SCAN+rVV10 supercell at one k-point, searched from several starting structures in PBEsol, corrected for its size, and set against HSE06's band edges, with the energies of the states that are stable or nearly so from a larger supercell of 96 atoms at four k-points", "program": "VASP 6.6.1 for the supercells and the alignment of the band edges, and our DFT code for the host's permittivities, gap in HSE06 and competing phases, with our own scripts for the search, the relaxations and the size correction", "known_error": "As it's run here, 23 levels of single acceptors were 0.20 eV from measured ones on average, or 48% of their mean depth, and mostly too deep. It gave no value for 1 more, which may be the harder ones. The tests of the method as it's run here weren't blind: the calculation, and our rules for which values count, were refined after results on those cases had been seen, though nothing was fitted to them. With earlier builds and no larger supercell, a blind test missed our pass mark on 15 acceptors, whose depths were 0.20 eV from measured ones on average (75% of the mean depth), and mostly too large. Formation energies were checked only for 8 interstitial 3d metals in Si, and were 0.43 eV (16%) from measured ones on average, and mostly too low.", "formation_energies": "They are VASP's, all raised by 0.02 eV, which is our DFT code's difference from it on single points at a charge of −1, each with its own elements. That is because VASP's PAW files here are lighter."}, "values": {"host_band_gap_in_HSE06_eV": 1.04, "stable_charges": [0, -1], "transition_levels": [{"charges": "0/-1", "rests_on": "a hydrogen-like model with r²SCAN's band mass", "above_valence_band_eV": 0.04, "below_conduction_band_eV": 0.99, "kind": "shallow acceptor"}], "formation_energy_with_fermi_level_at_valence_band_top_eV": {"0": 2.72, "-1": 2.76}, "formation_energy_with_fermi_level_in_mid_gap_eV": 2.24, "growth_for_these_energies": {"favours_the_defect": "most", "chemical_potentials_from_elements_at_0_K_eV": {"C": 0.0, "As": -0.72}, "in_equilibrium_with": ["the phases into which the crystal would decompose, in its place", "elemental C", "elemental In", "solid InAs from the Materials Project"]}}, "bader_charges": {"method": "Bader's partition of r²SCAN+rVV10's density in our DFT code, on VASP's structures and spins, in units of e. They are usually much smaller than formal charges.", "by_the_cell's_charge": {"−1": {"guest": -1.76, "atom_that_it_replaces": -1.15, "nearest_neighbours": [{"element": "In", "count": 3, "mean_charge": 0.95, "in_the_perfect_crystal": 0.84}, {"element": "Al", "count": 1, "mean_charge": 2.14, "in_the_perfect_crystal": 2.08}]}}}, "second_code": {"method": "Our DFT code repeated the stable states in r²SCAN+rVV10 as single points on VASP's structures and spins, with its own PAW files and its own energies of the elements. It then searched each for a lower electronic state, with the spin free and the atoms held. The structures, the band edges, any change in a larger supercell and any hydrogen-like estimate are taken from the first calculation, so those aren't checked.", "formation_energy_from_the_elements_in_mid_gap": {"VASP_eV": 2.94, "dft_eV": 2.97, "difference_as_percent": 0.8}, "search_by_charge": {"−1": "It found no state more than 0.05 eV lower."}}}, "HSE06": {"method": {"name": "HSE06 supercell at one k-point, with the atoms relaxed from where r²SCAN+rVV10 left them after a search in PBEsol, and corrected for its size, with r²SCAN+rVV10's changes of energy in a larger supercell of 96 atoms at four k-points", "program": "Our DFT code, after the semilocal runs in VASP 6.6.1, with our own scripts for the search, the relaxations and the size correction", "known_error": "As it's run here, 22 levels of single acceptors were 0.12 eV from measured ones on average, or 29% of their mean depth. It gave no value for 2 more, which may be the harder ones. The tests of the method as it's run here weren't blind: the calculation, and our rules for which values count, were refined after results on those cases had been seen, though nothing was fitted to them."}, "values": {"host_band_gap_eV": 1.04, "stable_charges": [0, -1], "transition_levels": [{"charges": "0/-1", "rests_on": "a hydrogen-like model with r²SCAN's band mass", "above_valence_band_eV": 0.04, "below_conduction_band_eV": 0.99, "kind": "shallow acceptor"}]}}, "DD-RSH-CAM": {"method": {"name": "DD-RSH-CAM supercell at one k-point, with the atoms relaxed from where r²SCAN+rVV10 left them after a search in PBEsol, and corrected for its size, with r²SCAN+rVV10's changes of energy in a larger supercell of 96 atoms at four k-points", "program": "Our DFT code, after the semilocal runs in VASP 6.6.1, with our own scripts for the search, the relaxations and the size correction", "known_error": "As it's run here, 20 levels of single acceptors were 0.53 eV from measured ones on average, or 122% of their mean depth, and mostly too deep. We count that as a miss. It gave no value for 4 more, which may be the harder ones. The tests of the method as it's run here weren't blind: the calculation, and our rules for which values count, were refined after results on those cases had been seen, though nothing was fitted to them."}, "values": {"host_band_gap_eV": 1.15, "stable_charges": [0, -1], "transition_levels": [{"charges": "0/-1", "rests_on": "a hydrogen-like model with r²SCAN's band mass", "above_valence_band_eV": 0.04, "below_conduction_band_eV": 1.11, "kind": "shallow acceptor"}]}}}, "agreement": "The functionals r²SCAN+rVV10, HSE06 and DD-RSH-CAM agree that this defect can turn negative (an acceptor level), and that it is stable at a charge of 0 and −1. A level counts here however deep it is, and needn't dope the crystal. The one level that can be compared is (0/−1): r²SCAN+rVV10, HSE06 and DD-RSH-CAM make it shallow by the same hydrogen-like model, and differ by 1% of the gap. These results aren't independent: the hybrids start from r²SCAN+rVV10's structures and spins, or from each other's, and try no other charge, and r²SCAN+rVV10 takes HSE06's band edges.", "formation_energy_from_the_elements_in_mid_gap": {"about": "The guest comes from its element at 0 K, and any atom that it replaces returns to its own, so no compound limits their chemical potentials. The Fermi level is in the middle of HSE06's gap, and each method has its own lowest charge there. The elements have r²SCAN's structures and magnetic orders in each method, but for weak moments and moves worth under 0.05 eV, and any change that r²SCAN found in a larger supercell is added in each. Unless it's noted otherwise, the r²SCAN and rev-vdW-DF2 values are VASP's, shifted by our DFT code's difference from it on single points in r²SCAN. The HSE06 value comes from the same code and supercells as its levels, with no dispersion forces. The rev-vdW-DF2 value comes from single points in VASP on r²SCAN's structures and spins, at each charge within 0.5 eV of the lowest in r²SCAN. HSE06's and rev-vdW-DF2's formation energies haven't been checked against measurements.", "r²SCAN+rVV10": {"program": "VASP, shifted towards our DFT code", "charge": -1, "energy_eV": 2.97}, "HSE06": {"program": "our DFT code", "charge": -1, "energy_eV": 3.13, "by_charge_with_fermi_level_at_valence_band_top_eV": {"−1": 3.65}}, "rev-vdW-DF2": {"program": "VASP, shifted towards our DFT code", "charge": -1, "energy_eV": 2.52}, "agreement": {"on_the_sign": "they agree", "spread_eV": 0.61, "spread_as_percent_of_the_mean_size": 21}}, "explaining_quantities": {"about": "These are for the first supercell, and the charges that came out stable, except those whose energy is only an estimate. Each functional relaxes from the last one's structure, and stops once it's predicted to gain under 8 meV more (16 in r²SCAN, after its first step), so distances may be a few hundredths of an Å off its own minimum, or still the last one's. One k-point can split bonds that should be equal, by as much as 6% for a soft centre in a narrow gap, and so a splitting of that size doesn't show a real distortion. A guest's move off its site may be false too. Orbitals are Kohn–Sham ones at the supercell's one k-point, which misses the band edges, and count from that functional's own valence-band top with no correction for the cell's charge, so they aren't transition levels. The nearest atoms needn't all be bonded.", "host_band_edges_on_r²SCAN+rVV10's_structure_with_the_mean_potentials_aligned": {"r²SCAN+rVV10": {"valence_band_top_eV": 0.0, "conduction_band_bottom_eV": 0.74}, "HSE06": {"valence_band_top_eV": -0.17, "conduction_band_bottom_eV": 0.87}}, "host_static_permittivity_in_r²SCAN_principal_values": [13.6, 13.6, 13.6], "r²SCAN+rVV10": {"moments_and_shares": "within VASP's atomic spheres", "nearest_atoms_of_the_replaced_atom_Å": {"Al": [2.48], "In": [2.62, 2.62, 2.63]}, "by_charge": {"-1": {"no_atom_moved_in_this_functional": true, "nearest_atoms_Å": {"Al": [2.0], "In": [2.24, 2.24, 2.24]}, "guest_off_its_site_Å": 0.05, "largest_move_of_a_host_atom_Å": 0.44, "the_cell's_moment_μB": 0, "highest_filled_orbital": {"eV": -0.35, "percent_on_the_guest": 1}, "lowest_empty_orbital": {"eV": 2.06, "percent_on_the_guest": 4}}}}, "HSE06": {"moments_and_shares": "Hirshfeld's and Voronoi's, in our DFT code", "nearest_atoms_of_the_replaced_atom_Å": {"Al": [2.48], "In": [2.62, 2.62, 2.63]}, "by_charge": {"-1": {"nearest_atoms_Å": {"Al": [2.0], "In": [2.23, 2.24, 2.24]}, "guest_off_its_site_Å": 0.05, "largest_move_of_a_host_atom_Å": 0.43, "the_cell's_moment_μB": 0, "highest_filled_orbital": {"eV": -0.39, "percent_on_the_guest": 1}, "lowest_empty_orbital": {"eV": 2.43, "percent_on_the_guest": 3}}}}, "DD-RSH-CAM": {"moments_and_shares": "Hirshfeld's and Voronoi's, in our DFT code", "nearest_atoms_of_the_replaced_atom_Å": {"Al": [2.48], "In": [2.62, 2.62, 2.63]}, "by_charge": {"-1": {"nearest_atoms_Å": {"Al": [1.99], "In": [2.23, 2.24, 2.24]}, "guest_off_its_site_Å": 0.05, "largest_move_of_a_host_atom_Å": 0.44, "the_cell's_moment_μB": 0, "highest_filled_orbital": {"eV": -0.38, "percent_on_the_guest": 1}, "lowest_empty_orbital": {"eV": 2.47, "percent_on_the_guest": 2}}}}}, "structure": {"host": {"relaxed_in": "r²SCAN+rVV10", "relaxed_by": "our DFT code", "cell": {"a": 5.973}, "sites": [["In", "3c", 0, 0.5, 0.5], ["Al", "1a", 0, 0, 0], ["As", "4e", 0.2392, 0.2392, 0.2392]], "starting_structure": "an ordered model of a disordered alloy, made by putting other elements into a structure from the Materials Project or the Crystallography Open Database and relaxing it with the learned potential PET-OMat"}, "defect_in_r²SCAN+rVV10": {"supercell_vectors_Å": [[-5.973, -5.973, 5.973], [-5.973, 5.973, 5.973], [-5.973, 0.0, -11.945]], "the_16_nearest_atoms_from_the_guest_by_charge_Å": {"-1": [["Al", -1.15, -1.15, -1.15], ["In", 1.34, -1.21, 1.33], ["In", -1.21, 1.34, 1.33], ["In", 1.34, 1.33, -1.22], ["As", 0.01, -2.74, -2.76], ["As", -2.76, -2.75, 0.01], ["As", -2.75, 0.01, -2.76], ["As", 0.05, -2.76, 3.08], ["As", 3.08, -2.77, 0.03], ["As", 0.05, 3.08, -2.78], ["As", -2.78, 3.08, 0.04], ["As", -2.77, 0.06, 3.09], ["As", 3.09, 0.06, -2.8], ["As", -0.02, 3.05, 3.04], ["As", 3.04, 3.05, -0.02], ["As", 3.06, -0.02, 3.04]]}}}, "notes": {"on all the methods": ["Charges from +1 to −1 were calculated, in a supercell of 48 atoms whose images lie 10.3 Å apart. There, at one mean-value k-point, away from Γ, VASP relaxed 17 defect structures with PBEsol, and then, with r²SCAN+rVV10, the best at each charge that the defect held. A relaxation stops, often at its first step in the second functional, once it is predicted to gain under 4 meV more in the first or 8 meV in the second (16 after its first step), and that gain is counted. One that runs out of steps may have up to 50 meV left. The size correction (after Kumagai and Oba) uses a static permittivity of 13.6. Of the structures in PBEsol, 4 began from random distortions, at a charge of −1. Where PBEsol left other forms near the best there, the lowest few were relaxed in r²SCAN+rVV10 too. That stage found no clearly lower state that is counted.", "Only the nearest neighbours are listed, so longer bonds may be left out.", "Every value leaves out spin–orbit coupling, which in r²SCAN+rVV10 narrows the host's gap by 0.10 eV (14%).", "The host was relaxed with its symmetry kept. On a coarser k-mesh that both codes took, VASP's gap with the supercell's PAW files differs from our DFT code's in HSE06 by −0.013 eV (−1.3%), and in DD-RSH-CAM by −0.074 eV (−6.4%). The conduction-band bottom is set by our DFT code's gap, so depths below it from VASP's cells would change by as much against VASP's own.", "DD-RSH-CAM's share of exact exchange comes from the electronic permittivity in r²SCAN, and wasn't made self-consistent. Fitted to the screening in the random-phase approximation on r²SCAN's bands, its inverse range is 1.17 Å⁻¹.", "The search can still miss a lower structure. In 91 settled defects of a random sample, twelve further random starting structures at each charge that they held lowered the least energy at some Fermi level by over 0.1 eV in 11, in r²SCAN's first supercell. The median of those falls was 0.4 eV (17% of the gap), and the largest 1.9 eV. Counting unstable charges too, 27 of 424 states fell by over 0.1 eV. This record's values include no such further random structures.", "To scale any error here, 0.1 eV is 9.6% of this crystal's gap in HSE06. The tests and other runs of ours that the methods' notes cite mostly used earlier builds of the programs."], "on r²SCAN+rVV10": ["Aligned by the mean electrostatic potential, HSE06's valence-band top lies 0.17 eV below r²SCAN+rVV10's, and its conduction-band bottom 0.12 eV above r²SCAN+rVV10's, whose gap is 0.74 eV with the supercell's settings. Unless it is said below, a deep level stays put while those edges move, so its depth changes by that edge's shift.", "With r²SCAN+rVV10, VASP also relaxed the states that are stable or nearly so in a larger supercell, of 96 atoms whose images lie 14.6 Å apart, and corrected them likewise. That changed their energies by −0.02 eV at −1. In that cell they and the perfect crystal were last relaxed with four k-points in place of one, which by itself changed their energies by up to 0.01 eV. The results include those changes, while the structures are the first cell's. Any other charge takes the change of the nearest one that was repeated. Counting from the valence-band top, the first cell alone gave (0/−1) shallow, about 0.043 eV from the valence-band top by a hydrogen-like model.", "The level (0/−1) is shallow: no deeper state of its hole was found by a search that began in PBEsol, and a hydrogen-like model with a calculated band mass of 0.59 free-electron masses binds it by roughly 0.043 eV.", "At a charge of −1, it has 1 Al at 2.00 Å and 3 In at 2.24 Å, where As had 1 Al at 2.47 Å and 3 In at 2.63 Å.", "These energies put the crystal 8 meV per atom above its competing phases of other formulas, which is within the functional's error, so it is taken as level with them, which narrows the chemical potentials' range or fixes them.", "With the Fermi level at the valence-band top, the formation energy is 4.35 eV at a charge of +1. By these runs that charge is never stable, and in a larger cell the defect may not keep it.", "The chemical potentials rest on energies at 0 K in r²SCAN+rVV10, by our DFT code, of the elements, the host and any competing phases, each relaxed within its symmetry and searched for lower magnetic states in small cells. Those phases were picked from lists of known and predicted crystals by earlier calculations and learned potentials' estimates, so one may have been missed. Unmeasured cells that seem to be only the host with a little of the guest weren't counted."], "on HSE06": ["Our DFT code then relaxed the perfect cell and three of the defect's structures in HSE06, on the same lattice but without dispersion forces. The perfect cell's atoms hardly moved. The valence-band top and the gap of 1.04 eV are HSE06's by our DFT code for the crystal's own cell, whose atoms were relaxed likewise, but on a k-mesh and with its symmetry kept. That hardly changed the gap.", "At each structure's end our DFT code searched for a lower electronic state, with the net spin free. The atoms were held in that search, so it can miss a state that is lower only once they have moved. For the states that count it found none more than 0.03 eV lower.", "With r²SCAN+rVV10, VASP also relaxed the states that are stable or nearly so in a larger supercell, of 96 atoms whose images lie 14.6 Å apart, and corrected them likewise. That changed their energies by −0.02 eV at −1. In that cell they and the perfect crystal were last relaxed with four k-points in place of one, which by itself changed their energies by up to 0.01 eV. HSE06 wasn't run in that cell, and its energies at those charges are given the same changes. Any other charge takes the change of the nearest one that was repeated.", "As the Fermi level rises through the gap, the defect's charge goes from 0 to −1. (0/−1) is shallow: no deeper state of its hole was found, and a hydrogen-like model with a calculated band mass of 0.59 free-electron masses binds it by roughly 0.043 eV. No positive state was found to be stable in the gap.", "Counting from the valence-band top, the study from r²SCAN+rVV10's energies, in the same gap, has (0/−1) shallow, about 0.043 eV from the valence-band top by a hydrogen-like model.", "At a charge of −1, it has 1 Al at 2.00 Å and 3 In at 2.24 Å, where As had 1 Al at 2.47 Å and 3 In at 2.63 Å.", "In HSE06 some of the charge is in a band at a charge of 0, so that state is left out.", "The defect's own relaxation in HSE06 gained 0.01 eV at +1 and 0.01 eV at −1.", "These further numbers aren't settled. A state at a charge of 0 isn't counted, since some of the charge is in a band. If it is counted, then by HSE06's own states, at +1, 0 and −1, (0/−1) lies 0.20 eV inside the valence band. The energy of so spread a hole depends on the cell. At its one k-point, the perfect crystal's highest filled level lies 0.51 eV below the valence-band top, and the hole gains up to 0.10 eV by exchange with itself.", "A shallow level's depth isn't the hybrid's own, since the model takes the mass and permittivity that the study in r²SCAN used."], "on DD-RSH-CAM": ["Our DFT code then relaxed the perfect cell and three of the defect's structures in DD-RSH-CAM, on the same lattice but without dispersion forces. The perfect cell's atoms hardly moved. The valence-band top and the gap of 1.15 eV are DD-RSH-CAM's by our DFT code for the crystal's own cell, whose atoms were relaxed likewise, but on a k-mesh and with its symmetry kept. That hardly changed the gap. DD-RSH-CAM's share of exact exchange falls from 100% at short range to 9% at long range, which is the inverse of the crystal's electronic permittivity, and is half way between at 0.4 Å.", "At each structure's end our DFT code searched for a lower electronic state, with the net spin free. The atoms were held in that search, so it can miss a state that is lower only once they have moved. For the states that count it found none more than 0.03 eV lower.", "With r²SCAN+rVV10, VASP also relaxed the states that are stable or nearly so in a larger supercell, of 96 atoms whose images lie 14.6 Å apart, and corrected them likewise. That changed their energies by −0.02 eV at −1. In that cell they and the perfect crystal were last relaxed with four k-points in place of one, which by itself changed their energies by up to 0.01 eV. DD-RSH-CAM wasn't run in that cell, and its energies at those charges are given the same changes. Any other charge takes the change of the nearest one that was repeated.", "As the Fermi level rises through the gap, the defect's charge goes from 0 to −1. (0/−1) is shallow: no deeper state of its hole was found, and a hydrogen-like model with a calculated band mass of 0.59 free-electron masses binds it by roughly 0.043 eV. No positive state was found to be stable in the gap.", "Counting from the valence-band top, the study from r²SCAN+rVV10's energies, in HSE06's gap of 1.0 eV, has (0/−1) shallow, about 0.043 eV from the valence-band top by a hydrogen-like model.", "At a charge of −1, it has 1 Al at 1.99 Å and 3 In at 2.24 Å, where As had 1 Al at 2.47 Å and 3 In at 2.63 Å.", "In DD-RSH-CAM some of the charge is in a band at a charge of 0, so that state is left out.", "The defect's own relaxation in DD-RSH-CAM gained 0.01 eV at +1 and 0.01 eV at −1.", "These further numbers aren't settled. A state at a charge of 0 isn't counted, since some of the charge is in a band. If it is counted, then by DD-RSH-CAM's own states, at +1, 0 and −1, (0/−1) lies 0.12 eV inside the valence band. The energy of so spread a hole depends on the cell. At its one k-point, the perfect crystal's highest filled level lies 0.50 eV below the valence-band top, and the hole gains up to 0.16 eV by exchange with itself.", "A shallow level's depth isn't the hybrid's own, since the model takes the mass and permittivity that the study in r²SCAN used."]}, "run_times": ["HSE06 single point, with a search for lower states, in our DFT code (48 atoms): 304 s on 8 vCPUs (Intel Xeon).", "HSE06 relaxation, with a search for lower states, in our DFT code, 4 runs (48 atoms): 327 to 780 s each on 8 vCPUs (AMD EPYC, Intel Xeon).", "HSE06 band edges of the host in our DFT code, 2 runs (8 atoms): 15 to 27 s each on 16 vCPUs (Intel Xeon).", "HSE06 relaxation of the host's own cell in our DFT code (8 atoms): 22 s on 8 vCPUs (Intel Xeon).", "DD-RSH-CAM single point, with a search for lower states, in our DFT code (48 atoms): 290 s on 8 vCPUs (AMD EPYC).", "DD-RSH-CAM relaxation, with a search for lower states, in our DFT code, 4 runs (48 atoms): 138 to 796 s each on 8 vCPUs (AMD EPYC, Intel Xeon).", "DD-RSH-CAM band edges of the host in our DFT code, 2 runs (8 atoms): 15 to 18 s each on 16 vCPUs (AMD EPYC).", "DD-RSH-CAM relaxation of the host's own cell in our DFT code (8 atoms): 57 s on 8 vCPUs (Intel Xeon).", "HSE06 single point of a reference in our DFT code, 2 runs (2 to 4 atoms): 16 to 54 s each on 8 vCPUs (AMD EPYC).", "r²SCAN+rVV10 single point, with a search for lower states, in our DFT code, 2 runs (48 atoms): 44 to 54 s each on 8 vCPUs (AMD EPYC, Intel Xeon).", "r²SCAN+rVV10 single point of a reference in our DFT code, 2 runs (2 to 4 atoms): 4 to 8 s each on 8 vCPUs (AMD EPYC, Intel Xeon)."]}